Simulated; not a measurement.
{"material": "Nb on 4H-SiC(0001)", "family": "contacts to silicon carbide", "design": {"semiconductor": "4H-SiC", "face": "(0001)", "contact": "Nb"}, "name": "Nb on 4H-SiC(0001)", "semiconductor": "4H-SiC", "semiconductor_face": "(0001)", "contact": "Nb", "contact_structure": "bcc", "contact_space_group": "Im-3m", "spin": "none, so any magnetic order is left out", "terminating_element": null, "segregated_element": null, "method": "Periodic cells of alternating semiconductor and contact, each with two interfaces and its own orientation of the contact, which takes the strain. The learned potential PET-MAD chose each cell's endings and arrangement. Our DFT code then relaxed all but the semiconductor's middle in r²SCAN (PAW, 480 eV). A barrier joins r²SCAN's Fermi level to the bulk's HSE06 band edges through the electrostatic potential in that middle, with spin–orbit coupling in the valence edge. It is the named face's, and the interface energy is the mean of that face's and the opposite one's. The interface energy is against the bulk semiconductor and the strained contact, whose strain energy is the learned potential's, at the chemical potentials given, which are in the middle of any range that is left free, and against the pure element for any added atoms. That with no reservoir has each cell at the potentials that favour it least, of those that the two crystals allow. A relaxation has settled once its forces are under 0.12 eV/Å and the next step promises under 0.03 eV, or once they are under 0.35 eV/Å and two steps have gained under 0.03 eV.", "check_against_measurements": {"summary": "This method failed its comparison with measurements on such contacts. Against 8 published barriers of cleanly laid or reacted contacts on bare 6H-SiC, it was 0.39 eV off (root mean square), and 0.18 eV too high on average. Seven more, on oxygen-covered 3C-SiC, were 0.71 eV too low. Over all 15, the difference between two contacts was 0.51 eV off, which is worse than the 0.41 eV of predicting none, and had the right sign in only 12 of 23 pairs that differ by 0.2 eV or more. Most compounds, and interface energies, are unchecked. The calculated gaps are 0.11 to 0.14 eV under the measured ones in Hara's thesis (Kyoto University). So these values are this method's, and aren't known to be a real contact's.", "properties": {}}, "notes": ["with one cell, the barrier is that of the arrangement found, and another search could give a different one", "on this polar face the barrier is rough, as the potential's slope in the semiconductor's middle is followed in a straight line to the face", "every interface is clean and at 0 K; the search lets the outer 3 to 4 Å of each crystal mix, which for a reactive metal can take up most or all of the contact, as that may be only 11 Å thick", "the search is short and can miss the lowest arrangement, and the barriers have no image lowering or band bending", "the k-mesh is shifted to leave out the zone's centre, so states at a band's very edge aren't sampled; a negative barrier means that the Fermi level lies in the band, and its size is rough", "VASP supplied the band edges' small steps from the k-mesh to the true extrema, and the spin–orbit shift", "the search could add or remove outer atoms, so the element that meets the contact needn't be the one that usually ends this face"], "electron_barrier_eV": 0.8, "hole_barrier_eV": 2.34, "hse06_band_gap_eV": 3.14, "interface_energy_J_per_m2": 0.59, "interface_energy_with_no_reservoir_J_per_m2": 0.68, "values_are": "means over the cells", "cells_without_a_result": 0, "barrier_standard_error_eV": 0.27, "barrier_standard_error_is": "from the 0.27 eV by which such a contact's cells usually scatter", "chemical_potentials_against_the_elements_eV": {"Si": -0.36, "C": -0.36, "Nb": 0.0}, "cells": [{"contact_face": "(110)", "contact_strains_percent": [-0.9, -4.7], "area_angstrom2": 65.5, "formula": "C74Nb52Si72", "electron_barrier_eV": 0.8, "hole_barrier_eV": 2.34, "interface_energy_J_per_m2": 0.59, "rough_electron_barrier_at_the_opposite_face_eV": 0.38, "k_mesh": [6, 2, 1], "largest_force_eV_per_angstrom": 0.086, "relaxation_settled": true, "thickest_mixed_layer_angstrom": 1.3, "contact_atoms": 52, "contact_atoms_over_3.6_angstrom_from_the_semiconductors": 31, "structure_from_the_learned_potential": {"lattice_angstrom": [[0.0, 5.327, 0.0], [-12.303, 0.0, 0.0], [5.282, 0.166, 36.848]], "species": ["Nb", "Nb", "Nb", "Nb", "Nb", "Nb", "Nb", "Nb", "Nb", "Nb", "Nb", "Nb", "Nb", "Nb", "Nb", "Nb", "Nb", "C", "C", "C", "C", "C", "C", "C", "C", "Si", "Si", "Si", "Si", "Si", "Si", "Si", "Si", "C", "C", "C", "C", "C", "C", "C", "C", "Si", "Si", "Si", "Si", "Si", "Si", "Si", "Si", "C", "C", "C", "C", "C", "C", "C", "C", "Si", "Si", "Si", "Si", "Si", "Si", "Si", "Si", "C", "C", "C", "C", "C", "C", "C", "C", "Si", "Si", "Si", "Si", "Si", "Si", "Si", "Si", "C", "C", "C", "C", "C", "C", "C", "C", "Si", "Si", "Si", "Si", "Si", "Si", "Si", "Si", "C", "C", "C", "C", "C", "C", "C", "C", "Si", "Si", "Si", "Si", "Si", "Si", "Si", "Si", "C", "C", "C", "C", "C", "C", "C", "C", "Si", "Si", "Si", "Si", "Si", "Si", "Si", "Si", "C", "C", "C", "C", "C", "C", "C", "C", "Si", "Si", "Si", "Si", "Si", "Si", "Si", "Si", "C", "C", "C", "C", "C", "C", "C", "C", "Si", "Si", "Si", "Si", "Si", "Si", "Si", "Si", "Nb", "Nb", "Nb", "Nb", "Nb", "Nb", "Nb", "Nb", "C", "C", "Nb", "Nb", "Nb", "Nb", "Nb", "Nb", "Nb", "Nb", "Nb", "Nb", "Nb", "Nb", "Nb", "Nb", "Nb", "Nb", "Nb", "Nb", "Nb", "Nb", "Nb", "Nb", "Nb", "Nb", "Nb", "Nb", "Nb"], "cartesian_positions_angstrom": [[-6.444, 1.464, -14.605], [-10.558, 3.011, -14.565], [-5.1, 4.448, -14.54], [-7.822, 3.74, -14.559], [-9.18, 0.71, -14.554], [-11.922, 0.043, -14.522], [-3.736, 2.038, -14.486], [-0.992, 2.459, -14.483], [-2.363, 4.91, -14.472], [-7.662, 0.835, -12.113], [-6.109, 3.436, -12.096], [-9.268, 3.606, -12.097], [-10.826, 0.991, -12.083], [-4.582, 0.81, -12.078], [-0.062, 3.638, -12.066], [-3.075, 3.535, -12.054], [-1.573, 0.928, -12.051], [-7.695, 2.657, -10.417], [-6.156, 5.302, -10.41], [-9.229, 0.016, -10.41], [-4.615, 2.638, -10.392], [-10.768, 2.685, -10.393], [-12.304, 0.017, -10.379], [-3.074, 5.315, -10.376], [-1.536, 2.668, -10.371], [-9.232, 1.78, -9.761], [-7.701, 4.429, -9.762], [-6.163, 1.756, -9.756], [-10.765, 4.454, -9.753], [-4.62, 4.423, -9.743], [-12.301, 1.789, -9.739], [-3.077, 1.769, -9.732], [-1.536, 4.445, -9.729], [-7.691, 4.434, -7.886], [-6.155, 1.768, -7.883], [-9.227, 1.775, -7.883], [-10.764, 4.441, -7.877], [-4.616, 4.434, -7.875], [-12.301, 1.779, -7.868], [-3.076, 1.773, -7.866], [-1.537, 4.441, -7.863], [-7.693, 0.882, -7.24], [-9.228, 3.55, -7.239], [-6.155, 3.545, -7.239], [-10.763, 0.888, -7.234], [-4.616, 0.884, -7.234], [-12.3, 3.553, -7.229], [-3.075, 3.55, -7.229], [-1.534, 0.889, -7.226], [-12.301, 3.552, -5.35], [-1.536, 0.888, -5.349], [-9.226, 3.55, -5.356], [-10.764, 0.888, -5.353], [-6.152, 3.549, -5.358], [-7.689, 0.886, -5.357], [-3.075, 3.551, -5.351], [-4.613, 0.886, -5.355], [-10.763, 4.439, -4.719], [-12.301, 1.776, -4.718], [-7.689, 4.438, -4.72], [-9.226, 1.775, -4.72], [-4.614, 4.437, -4.719], [-6.151, 1.773, -4.72], [-1.536, 4.439, -4.717], [-3.076, 1.775, -4.718], [-10.765, 4.44, -2.836], [-12.303, 1.776, -2.836], [-7.69, 4.44, -2.836], [-9.227, 1.776, -2.836], [-4.614, 4.44, -2.836], [-6.152, 1.776, -2.836], [-1.538, 4.44, -2.836], [-3.076, 1.776, -2.836], [-9.227, 5.327, -2.205], [-10.765, 2.664, -2.205], [-6.152, 5.327, -2.205], [-7.69, 2.664, -2.205], [-3.076, 5.327, -2.205], [-4.614, 2.664, -2.205], [0.0, 0.0, -2.205], [-1.538, 2.664, -2.205], [-9.227, 5.327, -0.312], [-10.765, 2.664, -0.312], [-6.152, 5.327, -0.312], [-7.69, 2.664, -0.312], [-3.076, 5.327, -0.312], [-4.614, 2.664, -0.312], [0.0, 0.0, -0.312], [-1.538, 2.664, -0.312], [-10.765, 4.44, 0.312], [-12.303, 1.776, 0.312], [-7.69, 4.44, 0.312], [-9.227, 1.776, 0.312], [-4.614, 4.44, 0.312], [-6.152, 1.776, 0.312], [-1.538, 4.44, 0.312], [-3.076, 1.776, 0.312], [-10.765, 4.44, 2.199], [-12.303, 1.776, 2.199], [-7.69, 4.44, 2.199], [-9.227, 1.776, 2.199], [-4.614, 4.44, 2.199], [-6.152, 1.776, 2.199], [-1.538, 4.44, 2.199], [-3.076, 1.776, 2.199], [-12.303, 3.552, 2.83], [-1.538, 0.888, 2.83], [-9.227, 3.552, 2.83], [-10.765, 0.888, 2.83], [-6.152, 3.552, 2.83], [-7.69, 0.888, 2.83], [-3.076, 3.552, 2.83], [-4.614, 0.888, 2.83], [-12.304, 3.553, 4.73], [-1.539, 0.889, 4.73], [-9.225, 3.554, 4.731], [-10.763, 0.888, 4.73], [-6.151, 3.554, 4.733], [-7.687, 0.89, 4.732], [-3.077, 3.553, 4.732], [-4.615, 0.889, 4.733], [-10.764, 4.439, 5.342], [-12.302, 1.775, 5.341], [-7.688, 4.443, 5.344], [-9.226, 1.778, 5.342], [-4.613, 4.442, 5.347], [-6.151, 1.78, 5.346], [-1.539, 4.441, 5.343], [-3.078, 1.776, 5.345], [-1.538, 4.439, 7.244], [-12.301, 1.769, 7.241], [-9.226, 1.777, 7.245], [-10.764, 4.433, 7.244], [-7.689, 4.448, 7.249], [-3.078, 1.78, 7.249], [-6.151, 1.789, 7.254], [-4.615, 4.451, 7.256], [-1.531, 2.661, 7.854], [-7.696, 2.674, 7.863], [-9.233, 5.329, 7.86], [-6.156, 0.015, 7.867], [-10.768, 2.656, 7.862], [-12.301, 5.319, 7.861], [-3.068, 5.332, 7.868], [-4.611, 2.676, 7.875], [-1.521, 2.648, 9.752], [-9.239, 5.324, 9.765], [-12.301, 5.298, 9.766], [-10.773, 2.639, 9.769], [-7.708, 2.683, 9.776], [-3.055, 5.332, 9.779], [-4.607, 2.69, 9.788], [-6.167, 0.034, 9.783], [-4.614, 4.49, 10.37], [-6.17, 1.817, 10.377], [-3.045, 1.789, 10.378], [-7.708, 4.46, 10.382], [-9.235, 1.765, 10.382], [-10.764, 4.409, 10.382], [-12.306, 1.735, 10.389], [-1.521, 4.404, 10.394], [-4.66, 2.713, 12.336], [-3.08, 0.054, 12.384], [-6.185, 0.073, 12.421], [-7.746, 2.772, 12.435], [-10.78, 2.542, 12.439], [-9.284, 0.004, 12.443], [-12.271, 5.137, 12.464], [-1.48, 2.551, 12.491], [-4.57, 1.016, 13.624], [-6.083, 3.623, 13.634], [-10.065, 3.752, 14.832], [-8.73, 1.389, 14.855], [-3.146, 2.252, 14.871], [-11.388, 0.812, 14.894], [-6.04, 1.896, 14.933], [-4.593, 4.649, 14.924], [-1.746, 0.043, 14.918], [-0.404, 3.137, 14.959], [-7.484, 4.367, 15.06], [-9.402, 5.102, 17.39], [-8.047, 2.715, 17.409], [-6.646, 0.357, 17.438], [-12.122, 4.515, 17.378], [-10.758, 2.146, 17.378], [-2.552, 3.887, 17.377], [-1.183, 1.542, 17.389], [-5.303, 3.283, 17.423], [-3.905, 0.918, 17.374], [-10.076, 3.6, 19.901], [-8.712, 1.225, 19.906], [-7.346, 4.169, 19.897], [-0.504, 3.028, 19.85], [-11.439, 0.651, 19.874], [-3.229, 2.407, 19.812], [-1.874, 0.055, 19.824], [-5.967, 1.788, 19.864], [-4.591, 4.756, 19.834]]}, "structure_relaxed_in_r2scan": {"lattice_angstrom": [[0.0, 5.327, 0.0], [-12.303, 0.0, 0.0], [5.296, 0.157, 36.741]], "species": ["Nb", "Nb", "Nb", "Nb", "Nb", "Nb", "Nb", "Nb", "Nb", "Nb", "Nb", "Nb", "Nb", "Nb", "Nb", "Nb", "Nb", "C", "C", "C", "C", "C", "C", "C", "C", "Si", "Si", "Si", "Si", "Si", "Si", "Si", "Si", "C", "C", "C", "C", "C", "C", "C", "C", "Si", "Si", "Si", "Si", "Si", "Si", "Si", "Si", "C", "C", "C", "C", "C", "C", "C", "C", "Si", "Si", "Si", "Si", "Si", "Si", "Si", "Si", "C", "C", "C", "C", "C", "C", "C", "C", "Si", "Si", "Si", "Si", "Si", "Si", "Si", "Si", "C", "C", "C", "C", "C", "C", "C", "C", "Si", "Si", "Si", "Si", "Si", "Si", "Si", "Si", "C", "C", "C", "C", "C", "C", "C", "C", "Si", "Si", "Si", "Si", "Si", "Si", "Si", "Si", "C", "C", "C", "C", "C", "C", "C", "C", "Si", "Si", "Si", "Si", "Si", "Si", "Si", "Si", "C", "C", "C", "C", "C", "C", "C", "C", "Si", "Si", "Si", "Si", "Si", "Si", "Si", "Si", "C", "C", "C", "C", "C", "C", "C", "C", "Si", "Si", "Si", "Si", "Si", "Si", "Si", "Si", "Nb", "Nb", "Nb", "Nb", "Nb", "Nb", "Nb", "Nb", "C", "C", "Nb", "Nb", "Nb", "Nb", "Nb", "Nb", "Nb", "Nb", "Nb", "Nb", "Nb", "Nb", "Nb", "Nb", "Nb", "Nb", "Nb", "Nb", "Nb", "Nb", "Nb", "Nb", "Nb", "Nb", "Nb", "Nb", "Nb"], "cartesian_positions_angstrom": [[-6.416, 1.495, -14.528], [-10.549, 3.035, -14.556], [-5.075, 4.487, -14.466], [-7.79, 3.775, -14.501], [-9.162, 0.76, -14.486], [-11.889, 0.025, -14.51], [-3.706, 2.065, -14.414], [-0.945, 2.441, -14.438], [-2.326, 4.914, -14.411], [-7.67, 0.831, -12.066], [-6.1, 3.463, -12.054], [-9.276, 3.584, -12.075], [-10.828, 0.977, -12.059], [-4.549, 0.822, -12.035], [-0.064, 3.633, -12.037], [-3.043, 3.527, -12.016], [-1.56, 0.919, -12.016], [-7.695, 2.654, -10.415], [-6.157, 5.301, -10.414], [-9.23, 0.01, -10.409], [-4.618, 2.638, -10.399], [-10.768, 2.683, -10.402], [-12.305, 0.017, -10.385], [-3.077, 5.313, -10.381], [-1.539, 2.667, -10.373], [-9.236, 1.778, -9.775], [-7.703, 4.424, -9.773], [-6.166, 1.753, -9.769], [-10.769, 4.454, -9.77], [-4.624, 4.422, -9.76], [-12.304, 1.791, -9.758], [-3.081, 1.771, -9.75], [-1.539, 4.447, -9.748], [-7.692, 4.434, -7.883], [-6.156, 1.767, -7.881], [-9.229, 1.775, -7.883], [-10.765, 4.442, -7.879], [-4.618, 4.433, -7.876], [-12.302, 1.78, -7.872], [-3.079, 1.773, -7.87], [-1.539, 4.441, -7.867], [-7.695, 0.883, -7.248], [-9.23, 3.55, -7.246], [-6.158, 3.545, -7.246], [-10.765, 0.889, -7.244], [-4.618, 0.883, -7.242], [-12.301, 3.555, -7.24], [-3.078, 3.551, -7.239], [-1.536, 0.89, -7.238], [-12.303, 3.553, -5.349], [-1.539, 0.889, -5.348], [-9.229, 3.55, -5.353], [-10.766, 0.888, -5.351], [-6.154, 3.548, -5.353], [-7.692, 0.885, -5.354], [-3.078, 3.552, -5.35], [-4.616, 0.885, -5.351], [-10.765, 4.44, -4.722], [-12.303, 1.777, -4.722], [-7.692, 4.438, -4.723], [-9.228, 1.775, -4.723], [-4.617, 4.437, -4.722], [-6.154, 1.773, -4.723], [-1.538, 4.44, -4.722], [-3.078, 1.775, -4.722], [-10.765, 4.44, -2.836], [-12.303, 1.776, -2.836], [-7.69, 4.44, -2.836], [-9.227, 1.776, -2.836], [-4.614, 4.44, -2.836], [-6.152, 1.776, -2.836], [-1.538, 4.44, -2.836], [-3.076, 1.776, -2.836], [-9.227, 5.327, -2.205], [-10.765, 2.664, -2.205], [-6.152, 5.327, -2.205], [-7.69, 2.664, -2.205], [-3.076, 5.327, -2.205], [-4.614, 2.664, -2.205], [0.0, 0.0, -2.205], [-1.538, 2.664, -2.205], [-9.227, 5.327, -0.312], [-10.765, 2.664, -0.312], [-6.152, 5.327, -0.312], [-7.69, 2.664, -0.312], [-3.076, 5.327, -0.312], [-4.614, 2.664, -0.312], [0.0, 0.0, -0.312], [-1.538, 2.664, -0.312], [-10.765, 4.44, 0.312], [-12.303, 1.776, 0.312], [-7.69, 4.44, 0.312], [-9.227, 1.776, 0.312], [-4.614, 4.44, 0.312], [-6.152, 1.776, 0.312], [-1.538, 4.44, 0.312], [-3.076, 1.776, 0.312], [-10.765, 4.44, 2.199], [-12.303, 1.776, 2.199], [-7.69, 4.44, 2.199], [-9.227, 1.776, 2.199], [-4.614, 4.44, 2.199], [-6.152, 1.776, 2.199], [-1.538, 4.44, 2.199], [-3.076, 1.776, 2.199], [-12.303, 3.552, 2.83], [-1.538, 0.888, 2.83], [-9.227, 3.552, 2.83], [-10.765, 0.888, 2.83], [-6.152, 3.552, 2.83], [-7.69, 0.888, 2.83], [-3.076, 3.552, 2.83], [-4.614, 0.888, 2.83], [-12.306, 3.551, 4.723], [-1.542, 0.889, 4.723], [-9.229, 3.55, 4.724], [-10.767, 0.885, 4.723], [-6.154, 3.554, 4.726], [-7.692, 0.89, 4.725], [-3.081, 3.553, 4.725], [-4.618, 0.89, 4.725], [-10.767, 4.436, 5.349], [-12.304, 1.773, 5.346], [-7.693, 4.442, 5.347], [-9.232, 1.774, 5.349], [-4.618, 4.443, 5.352], [-6.155, 1.779, 5.35], [-1.542, 4.44, 5.345], [-3.082, 1.777, 5.349], [-1.544, 4.438, 7.231], [-12.306, 1.768, 7.233], [-9.236, 1.772, 7.239], [-10.77, 4.43, 7.238], [-7.697, 4.444, 7.238], [-3.085, 1.778, 7.239], [-6.158, 1.786, 7.244], [-4.622, 4.448, 7.248], [-1.538, 2.66, 7.854], [-7.705, 2.669, 7.864], [-9.239, 5.324, 7.87], [-6.166, 0.012, 7.869], [-10.775, 2.655, 7.877], [-12.308, 5.317, 7.864], [-3.074, 5.329, 7.872], [-4.619, 2.674, 7.877], [-1.53, 2.649, 9.73], [-9.247, 5.318, 9.76], [-12.308, 5.299, 9.745], [-10.783, 2.638, 9.771], [-7.72, 2.678, 9.753], [-3.068, 5.332, 9.764], [-4.623, 2.692, 9.774], [-6.183, 0.033, 9.767], [-4.631, 4.493, 10.373], [-6.189, 1.82, 10.387], [-3.054, 1.796, 10.382], [-7.719, 4.449, 10.404], [-9.242, 1.76, 10.405], [-10.78, 4.412, 10.407], [-12.325, 1.73, 10.412], [-1.523, 4.403, 10.41], [-4.666, 2.741, 12.354], [-3.098, 0.072, 12.363], [-6.184, 0.09, 12.454], [-7.749, 2.766, 12.486], [-10.78, 2.509, 12.445], [-9.287, -0.011, 12.458], [-12.299, 5.144, 12.503], [-1.53, 2.594, 12.502], [-4.549, 1.008, 13.626], [-6.088, 3.622, 13.634], [-10.035, 3.752, 14.828], [-8.695, 1.388, 14.86], [-3.115, 2.216, 14.86], [-11.323, 0.802, 14.896], [-6.011, 1.902, 14.96], [-4.573, 4.632, 14.919], [-1.721, -0.034, 14.861], [-0.338, 3.11, 14.932], [-7.47, 4.365, 15.084], [-9.364, 5.124, 17.368], [-8.015, 2.741, 17.398], [-6.616, 0.385, 17.42], [-12.095, 4.523, 17.365], [-10.744, 2.165, 17.371], [-2.484, 3.862, 17.345], [-1.136, 1.534, 17.383], [-5.236, 3.279, 17.381], [-3.84, 0.885, 17.342], [-10.038, 3.615, 19.897], [-8.667, 1.266, 19.873], [-7.294, 4.19, 19.838], [-0.47, 3.05, 19.843], [-11.4, 0.656, 19.866], [-3.167, 2.406, 19.75], [-1.837, 0.084, 19.793], [-5.903, 1.774, 19.793], [-4.528, 4.728, 19.753]]}}], "notes_on_the_results": {"notes": ["the search could add or remove atoms at the chemical potentials given, as if from a reservoir, and the interface energy includes what that gained; had the two crystals been their only source, with pure elements left over, the same cells would give 0.68 J/m², or less if those elements reacted in turn"]}, "run_times": ["structure search with the learned potential PET-MAD, 4 runs (63 to 198 atoms): 267 to 990 s each on 16 vCPUs (AMD EPYC, Intel Xeon).", "r²SCAN relaxation in our DFT code (198 atoms): 538 s on 16 vCPUs (AMD EPYC).", "r²SCAN single point in our DFT code (198 atoms): 743 s on 16 vCPUs (Intel Xeon)."]}